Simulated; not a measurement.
{"material": "amorphous Si₆₁Y₃₉ oxynitride with 57% N", "nominal_atomic_percent": {"N": 33.3, "O": 25.12, "Si": 25.37, "Y": 16.22}, "how_its_cells_were_made": "The learned potential PET-MAD-S 1.6 cooled 6 melts of about 100 atoms (starting temperature 3800 to 4200 K) at 85 to 93 K/ps, with its pressure corrected to DFT's, to 45% of their starting temperature, and then to 300 K in a few ps. VASP, in r²SCAN+rVV10 without spin, then relaxed each glass's atoms and volume at 0 K. Springs kept the hot anions from pairing. So fast a quench leaves more disorder than a real glass has, and the composition may really crystallise or unmix.", "cell": "Number 2 of 6. One cell's values scatter about the glass's.", "atoms_in_the_cell": {"N": 33, "O": 26, "Si": 25, "Y": 17}, "structure": {"method": "A learned potential's quench, last relaxed in r²SCAN+rVV10 by our DFT code.", "cubic_cell_side_angstrom": 10.832, "positions_angstrom": {"N": [[2.41, 3.39, 2.68], [3.07, 0.82, 3.58], [1.53, 1.05, 1.25], [4.3, 6.41, 8.0], [1.24, 8.41, 5.15], [6.1, 4.86, 10.09], [2.36, 10.65, 6.85], [5.83, 1.89, 4.54], [9.95, 3.71, 5.57], [9.37, 10.39, 9.82], [10.71, 1.08, 6.26], [7.51, 6.07, 1.33], [3.91, 8.64, 6.2], [4.21, 1.37, 9.18], [8.94, 9.53, 6.36], [3.04, 3.21, 10.77], [8.65, 1.05, 4.86], [10.36, 10.08, 2.36], [4.27, 0.5, 1.14], [1.77, 5.79, 1.1], [2.09, 6.3, 3.75], [1.07, 5.68, 9.22], [0.03, 4.66, 3.0], [9.7, 7.53, 8.59], [0.29, 1.79, 3.58], [6.34, 10.59, 10.42], [1.42, 1.81, 8.53], [2.82, 9.22, 1.92], [0.61, 8.43, 10.28], [5.43, 4.65, 5.06], [2.11, 2.47, 5.69], [1.63, 8.28, 7.92], [7.25, 8.85, 2.06]], "O": [[9.7, 1.62, 1.19], [8.62, 8.06, 0.0], [9.64, 3.53, 8.17], [5.36, 7.81, 3.52], [0.5, 3.49, 0.36], [6.6, 2.47, 8.76], [9.63, 7.49, 2.45], [4.88, 6.78, 0.56], [7.22, 1.22, 2.47], [3.05, 3.86, 8.28], [8.56, 1.02, 7.76], [9.95, 5.52, 0.26], [7.68, 7.76, 4.5], [10.25, 6.41, 5.02], [6.35, 8.25, 7.71], [8.29, 3.36, 10.47], [5.48, 4.59, 2.0], [1.6, 5.72, 6.3], [4.17, 8.92, 9.16], [7.43, 3.13, 6.34], [8.38, 4.71, 3.72], [5.89, 2.35, 0.37], [4.88, 2.74, 6.82], [5.81, 0.39, 7.24], [8.26, 5.4, 7.27], [6.42, 10.21, 4.32]], "Si": [[5.98, 5.6, 0.78], [6.7, 3.31, 10.14], [9.8, 8.78, 9.85], [2.88, 2.52, 9.24], [1.64, 5.05, 2.66], [5.39, 1.73, 8.0], [10.12, 2.02, 4.94], [8.29, 7.56, 1.55], [7.14, 0.94, 4.06], [4.66, 8.02, 7.76], [0.01, 0.83, 2.13], [1.11, 6.69, 5.1], [1.98, 2.14, 3.99], [9.17, 0.32, 6.43], [9.89, 4.92, 4.3], [1.91, 2.76, 1.06], [6.68, 8.74, 3.64], [2.87, 0.1, 2.0], [1.49, 1.26, 6.79], [5.17, 0.94, 10.64], [0.68, 5.17, 10.81], [0.62, 7.33, 8.86], [8.73, 3.91, 6.85], [2.2, 8.96, 6.51], [5.98, 3.19, 5.6]], "Y": [[4.31, 0.29, 5.57], [4.87, 2.48, 2.45], [4.99, 9.0, 0.63], [0.86, 4.05, 7.46], [3.29, 8.18, 3.88], [3.78, 4.99, 6.49], [8.41, 5.8, 9.64], [2.22, 10.0, 9.21], [9.2, 3.91, 1.66], [9.88, 9.0, 4.26], [6.5, 5.78, 3.64], [3.57, 5.53, 9.88], [7.36, 10.15, 8.47], [9.91, 1.73, 9.52], [8.19, 7.52, 6.69], [8.23, 10.67, 1.04], [0.84, 8.07, 1.58]]}}, "density": {"method": "The volume that VASP's r²SCAN+rVV10 gave after the learned potential's quench.", "known_error": "It was 4% from the measured density (root mean square) in 45 oxide glasses and dense films.", "g_per_cm3": 4.04}, "thermal_conductivity": {"method": "Calculated by the harmonic theory of Allen and Feldman, in r²SCAN+rVV10 without spin, by our plane-wave PAW DFT code. That relaxed the cell's atoms again at its volume, to 0.003 eV/Å, and found its force constants by perturbation theory, at 500 eV and Γ. They were interpolated to 4×4×4 wavevectors, with the long-ranged forces of the Born charges. A mode's diffusivity sums its couplings to the others by the heat flux, and we gave that sum's delta function a Gaussian's standard deviation of 1.4 meV, which is four spacings of the lower half of the modes. The modes have Bose–Einstein statistics, and the structure is frozen at every temperature. Anharmonicity, the long free paths of sound waves, any electrons' heat and a film's interfaces are left out.", "known_error": "It usually reads low, and it failed its check on films. For about 55 bulk oxide glasses at room temperature, it gave a median 0.8 of the measured value, and 0.65 to 1.1 for eight in ten. About a quarter of those were measured as diffusivities, which we multiplied by our own heat capacities. For 19 oxide and nitride films the median was 0.8 too, but that range was 0.5 to 1.6, and it predicted the changes between one laboratory's films no better than assuming none. In–Zn and In–Ga–Zn oxides read 0.45 to 0.75, and no oxide of Hf or Zr could be checked. Other temperatures are nearly unchecked, and the cold values can be much lower still, as Si₃N₄'s was at 100 K.", "at_300_k_w_per_m_k": 0.843, "along_x_y_and_z_at_300_k_w_per_m_k": [0.765, 0.852, 0.912], "by_temperature_w_per_m_k": {"100 K": 0.404, "150 K": 0.571, "200 K": 0.691, "250 K": 0.778, "300 K": 0.843, "400 K": 0.928, "500 K": 0.979, "600 K": 1.01}}, "dielectric_response": {"method": "Perturbation theory in r²SCAN+rVV10 by our DFT code, on a shifted 2×2×2 mesh, with the ions' part from the harmonic modes at Γ. One soft mode can dominate that part in a cell.", "known_error": "These weren't themselves checked against measurements. In 356 oxide cells both constants were a median 2% above those of a method in VASP, whose static constant erred by about 25% against measured oxides. That one was 1.6 to 1.8 times too high for five of nine films with much La or Zr, and only 0.4 to 0.6 of the four highest measured constants, those of Nb₂O₅, SrTa₂O₆, LaLuO₃ and a bismuth borate.", "electronic_dielectric_constant": 4.15, "static_dielectric_constant": 12.8, "mean_born_charges_e": {"N": -2.58, "O": -2.18, "Si": 3.17, "Y": 3.69}}, "run_times": ["r²SCAN+rVV10 relaxation, perturbation theory with a field and Allen–Feldman sums in our DFT code (101 atoms): 467 s on 16 vCPUs (AMD EPYC)."]}